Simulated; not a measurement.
{"formula": "IrCu5Al6", "space_group": "Immm", "property": "electric field gradients and quadrupole couplings", "method": {"name": "r²SCAN", "program": "dft", "known_error": "These runs use's own PAW data, which differ from the ground state's."}, "notes": ["The gradients are for atoms at rest. Vzz is the tensor's principal value of largest size. A coupling is the size of eQVzz/h, for the isotope's tabulated quadrupole moment Q (Stone, IAEA, INDC(NDS)-0833, 2021). A site's number counts its element's sites in the structure's order.", "Spin–orbit coupling is left out, which can move the gradients at and beside Ir. In our tests it moved some heavy elements' by next to nothing, and Bi's in Bi₂Se₃ by over half."], "caution": "Some of these results are doubtful; see the notes after them.", "values": {"sites": {"Ir": {"Vzz_1e21_V_per_m2": -4.61, "asymmetry": 0.68, "Vzz_axis": "along a", "isotope": "191Ir", "quadrupole_coupling_size_MHz": 91.0, "highest_NQR_line_MHz": 48.8}, "Cu1": {"Vzz_1e21_V_per_m2": -0.72, "asymmetry": 0.07, "isotope": "63Cu", "quadrupole_coupling_size_MHz": 3.84, "highest_NQR_line_MHz": 1.92}, "Cu2": {"Vzz_1e21_V_per_m2": 0.4, "asymmetry": 0.28, "isotope": "63Cu", "quadrupole_coupling_size_MHz": 2.14, "highest_NQR_line_MHz": 1.08}, "Cu3": {"Vzz_1e21_V_per_m2": 0.63, "asymmetry": 0.7, "isotope": "63Cu", "quadrupole_coupling_size_MHz": 3.35, "highest_NQR_line_MHz": 1.81}, "Al1": {"Vzz_1e21_V_per_m2": 1.19, "asymmetry": 0.83, "isotope": "27Al", "quadrupole_coupling_size_MHz": 4.2, "highest_NQR_line_MHz": 1.14}, "Al2": {"Vzz_1e21_V_per_m2": -1.12, "asymmetry": 0.03, "isotope": "27Al", "quadrupole_coupling_size_MHz": 3.97, "highest_NQR_line_MHz": 1.19}}}, "structure": {"cell": {"a": 4.18, "b": 5.964, "c": 12.511}, "sites": [["Ir", "2a", 0, 0, 0], ["Cu", "2d", 0.5, 0, 0.5], ["Cu", "4i", 0, 0, 0.3327], ["Cu", "4j", 0.5, 0, 0.1672], ["Al", "4h", 0, 0.2465, 0.5], ["Al", "8l", 0, 0.2528, 0.1673]], "relaxed_in": "r²SCAN", "starting_structure": "a calculated one from the Alexandria database"}, "ground_state": {"method": "r²SCAN", "program": "dft", "energy_above_hull_meV_per_atom": 40, "magnetic_order": "none"}, "notes_on_the_results": {"notes": ["At Ir, a coarser mesh of k-points changes the gradient by 8%.", "By Löwdin's projections in the DFT code, Ir's d orbitals hold 8.35 electrons, and dxy + dx²−y² − (dxz + dyz)/2 − dz² is −0.02, with z along the axis of Vzz. These counts move charge from anions to cations, so they compare only between sites with like neighbours, and to about 0.03 electron. A positive imbalance makes Vzz more positive, but uneven p orbitals, which aren't counted, often outweigh it.", "The gradient at Ir is less sure than the known error says.", "At Cu1, Cu2, Cu3, Al1 and Al2, a coarser mesh of k-points may change the gradient by up to a quarter, or by 0.04 × 10²¹ V/m² where it is small.", "Where the asymmetry is near 1, Vzz's sign and axis say little.", "The remaining notes are on the crystal's structure and ground state.", "The crystal's relaxation began in space group C2/m with 12 atoms in the primitive cell, and ended within 0.03 Å of the higher symmetry of space group Immm."]}, "run_times": {"this_property": ["r²SCAN single point with electric field gradients (12 atoms, 1,125 k-points): 77 s on 4 vCPUs (Intel Xeon).", "r²SCAN single point with electric field gradients on a coarser k-mesh as a check (12 atoms, 576 k-points): 66 s on 4 vCPUs (Intel Xeon).", "r²SCAN single point (12 atoms, 576 k-points): 12 s on 16 vCPUs (AMD EPYC).", "Together these used 13 vCPU-minutes."]}}